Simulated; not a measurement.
{"material": "amorphous SiO₂/largely crystalline HfO₂ with an oxide layer of 75% Al and 25% Ho", "family": "dipole layers between amorphous silica and largely crystalline hafnia", "design": {"dopant": "Al", "codopant": "Ho", "share": 25}, "added_cations_1e14_per_cm2": {"Al": 5.44, "Ho": 1.81}, "method": "Learned potentials made this structure. NEP89 quenched the two films, and PET-MAD relaxed them, and then, with every mass set to 25 u, melted the middle of the stack at 5000 K, held it at 3200 K for 4.5 ps, cooled it to 1400 K in 9 ps and then to 100 K, and relaxed it. r²SCAN in our DFT code at 500 eV (PAW, Γ point, dipole correction) then relaxed it for up to 12 steps, towards 0.12 eV/Å. Atoms tagged 0 stayed where the potentials put them, and those tagged 2 moved as one body. The undoped stacks' and crystalline oxides' values were calculated beforehand in our DFT code, with the same PAW files. A threshold shift is the vacuum step of a blank, which is the same stack with a layer of HfO₂, less this stack's. The learned potential is poor for open 4f shells, so it melted Y in place of Ho, and only the DFT relaxation tells the two apart. There Ho is trivalent, with its 4f electrons held in the core, so their levels are left out of the gap.", "check_against_measurements": {"summary": "This method missed its check against measured shifts twice. At first, against the stack with no layer, only three of La, Al, Y, Mg and Sc had the right sign, where four were asked. The blank was brought in after that, and Ti, Ta, Sr and three lanthanides were tried, the last with Y standing in for them in the melt. Differences between layers were then 0.32 V off (root mean square), where 0.25 was allowed and predicting no change gives 0.44. Against the blank, ten of the 11 shifts were too negative, and two of the three measured as positive weren't reproduced. The most negative shift was about twice the largest reported for it, and for the four new elements with negative measured shifts, differences were no better than predicting none. So the check supports a large change's direction, and not its size. Most measured doses are unknown, and two values are inferred from abstracts. The other elements, and the gap, thickness and energy, are unchecked.", "properties": {"threshold shift": {"bar": "missed, with differences between layers 0.32 V off, where 0.25 was allowed and predicting no change gives 0.44, and two of three measured positive shifts not reproduced", "least_change_taken_as_resolved": "0.75 V"}}}, "limits": "There is no silicon channel, gate metal or fixed charge, and the layer was put at the interface by hand. The potentials have no explicit long-range electrostatics. PET-MAD's energies favour large dipoles more than r²SCAN's do, so it probably exaggerates differences between layers. The slab's free faces can set its gap. The melt's height is fixed by an assumed volume for each oxide, which the added thickness mostly repeats.", "caution": "Some of these results are doubtful; see the notes after them.", "zero_of_the_shifts": "The blank only adds HfO₂ to HfO₂, which should shift nothing, yet its vacuum step lies 0.26 ± 0.05 V from that of the stack with no layer, for an unknown cause. So the zero of these shifts is unsure by about that much, and those from the blank were mostly more negative than the measured ones.", "cells": 127, "threshold_shift_V": {"mean": 0.084, "standard_error": 0.072}, "added_thickness_angstrom": {"mean": 2.097, "standard_error": 0.023}, "slab_gap_r2SCAN_plus_HSE06_opening_eV": {"mean": 4.944, "standard_error": 0.06}, "energy_per_cation_from_crystalline_oxide_eV": {"mean": 0.302, "standard_error": 0.029}, "single_cells_shifts_V": [0.57, 0.27, -1.23, -0.06, -0.53, -0.51, 0.85, 0.12, -0.08, -0.48, -0.05, 0.41, -1.07, -0.02, 1.36, -0.09, -3.59, -0.54, 0.31, 0.32, -1.25, -1.43, 0.68, -0.02, -0.1, 1.38, -0.95, 0.04, -0.52, 0.83, 0.31, 0.32, -0.12, 0.72, 0.62, -0.69, -0.48, -0.98, 0.94, 0.32, 0.05, 0.44, -0.98, 0.17, 0.36, 0.22, 1.53, 1.04, 0.4, -1.73, 0.52, -2.56, 0.59, 0.24, 0.7, -0.3, 0.25, -0.3, 0.82, 1.19, 0.24, -0.16, -2.09, 0.12, -0.05, 0.13, 0.01, -0.12, 0.26, -0.27, 0.32, 0.02, 0.52, 0.72, -0.67, -0.11, 0.1, -0.36, -0.04, 0.82, 0.23, -0.69, 0.16, 1.2, -0.24, -1.02, 0.34, -0.7, -0.61, 0.64, 1.2, 0.24, 0.5, -0.54, -0.31, 0.11, -0.03, 0.5, -0.36, 0.26, 1.47, 0.63, 1.42, 1.6, 0.53, 0.63, -0.38, 0.29, -0.44, 0.11, 0.44, -0.46, 1.23, -0.29, -1.03, -0.33, -0.17, 0.27, -0.39, 0.54, 0.89, 1.08, 0.86, 1.44, -0.24, 1.02, 1.46], "report": "Means over 127 cells, each ± its standard error. Learned potentials melted, quenched and relaxed them, and r²SCAN relaxed their middles further.\nLeft out: 1 because the gap was under 0.2 eV.\nThreshold shift from the blank: +0.08 ± 0.07 V. Single cells scatter by 0.81 V, with quartiles of −0.32, +0.13 and +0.55 V.\nThat is a dipole of +0.03 ± 0.03 D for each added cation, counted positive where the hafnia's side is positive.\nFrom the stack with no layer, the shift would be +0.35 ± 0.07 V. The check against measurements didn't settle which zero is better.\nFormal ionic charges on the same atoms, with no electronic screening, would give +0.26 ± 0.31 V from the blank.\nIn 4 of the cells, HSE06 at fixed atoms moves the shift by −0.01 ± 0.02 V. That isn't included.\nMeasured with Al alone, in other stacks: +40 mV for each 10¹⁴/cm² (Suarez-Segovia et al., IEEE Electron Device Letters), and +0.12 V for 0.56 nm of its oxide (Zheng et al., IEEE Transactions on Electron Devices, 2022).\nNo measured shift was compared for Ho.\nAl: effective coordination number 4.1, with Al–O bonds of 1.79 Å. Of its oxygens, 40% also bind Si and 58% Hf. Its depths have a standard deviation of 1.8 Å.\nHo: effective coordination number 5.0, with Ho–O bonds of 2.24 Å. Of its oxygens, 42% also bind Si and 58% Hf. Its depths have a standard deviation of 1.7 Å.\nAgainst the stack with no layer, Si–O–Si bridges change by −2.2 ± 0.2 a cell, and oxygens on just one Si by +4.5 ± 0.4. Against the blank, whose HfO₂ itself opens about two bridges, they change by −0.2 ± 0.2 and +0.4 ± 0.3.\nThickness added to the stack with no layer: +2.10 ± 0.02 Å. The melt was held 2.11 Å taller, by an assumed 29.1 Å³ for each added cation with its oxygen, so this thickness mostly repeats an input.\nGap of the whole slab: 4.94 ± 0.06 eV, against 5.09 in the blank. It is r²SCAN's mean of 3.91 eV, plus the 1.04 eV that HSE06 adds in 4 of the cells.\nIn r²SCAN the highest filled state lies 95% on O, with 28% in the two unmelted outer layers. In r²SCAN the lowest empty state lies 53% on Hf, 43% on O, with 67% in the two unmelted outer layers. A state's shares are as our DFT code divides it among the atoms, and another division would give other shares.\nEnergy to take in a cation from Al₂O₃ (space group 167, relaxed in r²SCAN in VASP) and Ho₂O₃ (space group 206, relaxed in r²SCAN in VASP): +0.30 ± 0.03 eV. It includes what the fast quench leaves in the glass.\nThe learned potential is poor for open 4f shells, so it melted Y in place of Ho, and only the DFT relaxation tells the two apart. There Ho is trivalent, with its 4f electrons held in the core, so their levels are left out of the gap.\nr²SCAN's root mean square force on the melted atoms was 0.19 eV/Å before it relaxed them. The largest force left in a cell has a median of 0.09 eV/Å, and is at most 0.69.", "notes_on_the_results": {"known_limit": "Where our DFT code holds a lanthanide's 4f shell in the core, it uses pslibrary's PAW files with an added f projector. That projector was set by agreement with VASP, so a repeat in VASP isn't wholly independent. "}, "run_times": ["melt and quench of 2 cells with the learned potential PET-MAD, 64 runs (164 atoms): 3,241 to 6,886 s each on 4 vCPUs (AMD EPYC, Intel Xeon).", "r²SCAN relaxation in our DFT code, 128 runs (164 atoms): 120 to 968 s each on 16 vCPUs (AMD EPYC, Intel Xeon).", "HSE06 single point in our DFT code, 4 runs (164 atoms): 566 to 756 s each on 16 vCPUs (AMD EPYC, Intel Xeon)."]}